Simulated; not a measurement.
{"formula": "LaMg2Rh2", "space_group": "I4/mmm", "property": "orbital make-up of the electronic states", "method": {"name": "r²SCAN, with Löwdin's projections of the states", "program": "our DFT code", "known_error": "In our tests on 61 crystals, our DFT code and VASP agreed within 0.05 eV on a centre and 1 point on a share nine times in ten, but another choice of orbitals often changes a share by 10 to 60% of itself, and typically moves a centre by 0.1 eV, or by 0.3 for an early metal's d and 0.7 for a metal's p."}, "notes": ["Our DFT code projects the states on free atoms' orbitals, made orthogonal by Löwdin's method, and our own script averages over energy, so counts and shares are approximate.", "A shell's centre is the mean energy of the middle 80% of its filled states, over all its element's atoms, and its marks are the means around their 10% and 90% points. Its count includes its share of the bonds, so a formally empty shell has one too.", "Energies are from the Fermi level, and states are counted down to −12 eV, or −17 for La 5d. A shell may have gaps between its marks, so its centre is a mean and needn't be a level. Weight in a distant band can pull a mark far out, and the centre too.", "Densities of states are of both spins, and are converged to about 5%, except beside narrow peaks and in dips. Those at the Fermi level are averaged over about 0.1 eV, so beside a steep edge they take in its tail.", "The rest of the states lies in shells that aren't named, such as most elements' outer s, or in no orbital, as between the atoms. Most metals' empty p shells aren't projected on, so their neighbours' counts and shares take in part of that weight.", "The d shell of La is wide enough to take in part of the neighbours' states, so its weight in the filled states and at the Fermi level can be too high.", "The f shell of La is empty in the free atom, so its count is mixed in from other states, and its weight in the filled states and at the Fermi level depends much on the projection."], "structure": {"cell": {"a": 4.151, "c": 11.855}, "sites": [["La", "2a", 0, 0, 0], ["Mg", "4d", 0, 0.5, 0.25], ["Rh", "4e", 0, 0, 0.3927]], "relaxed_in": "r²SCAN", "starting_structure": "a calculated one from the Alexandria database"}, "values": {"filled_shells": {"La 5d": {"electrons_per_atom": 2.1, "centre_eV": -2.38, "lower_mark_eV": -3.9, "upper_mark_eV": -0.8}, "La 4f": {"electrons_per_atom": 0.2, "centre_eV": -1.84, "lower_mark_eV": -3.0, "upper_mark_eV": -0.7}, "Rh 4d": {"electrons_per_atom": 8.7, "centre_eV": -2.1, "lower_mark_eV": -3.2, "upper_mark_eV": -1.0}}, "states_at_the_fermi_level_per_eV_per_atom": 0.42, "mean_states_per_eV_per_atom_in_ranges_from_the_fermi_level": {"−1.5 to 0 eV": 0.93, "−0.3 to 0 eV": 0.38, "0 to 0.3 eV": 0.43, "0 to 1.5 eV": 0.59}, "shares_at_the_fermi_level_percent": {"Rh 4d": 39, "La 5d": 22, "La 4f": 2, "the rest": 37}, "states_at_the_fermi_level_per_eV_per_atom_of_its_element": {"La 5d": 0.46, "La 4f": 0.04, "Rh 4d": 0.42}}, "ground_state": {"method": "r²SCAN", "program": "our DFT code", "energy_above_hull_meV_per_atom": 57, "magnetic_order": "none"}, "notes_on_the_results": {"notes": ["Within 1.5 eV of the Fermi level the density of states, per eV and atom and averaged over about 0.1 eV, is highest (2.49) at −1.10 eV. It stays above half of that from −1.38 to −0.93 eV. Within 1.5 eV of the Fermi level it is lowest (0.27) at −0.70 eV.", "The remaining notes are on the crystal's structure and ground state.", "Another structure of this formula, one from Alexandria in space group P4/mbm, lies 11 meV per atom below the crystal."]}, "run_times": {"this_property": ["Our DFT code, r²SCAN single point with density of states (5 atoms, 9×9×9 k-mesh, 17×17×17 k-mesh for the density of states): 53 s on 4 vCPUs (Intel Xeon)."]}}